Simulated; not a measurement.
{"formula": "HfSe2", "space_group": "R-3m", "property": "refractive index and optical absorption", "method": {"name": "r²SCAN+rVV10 by independent particles, moved to HSE06's gap, without excitons, local fields, phonons or spin–orbit coupling", "program": "dft", "known_error": "In our tests on 54 crystals with direct gaps over 1.2 eV, it missed the refractive index measured below the gap by 3% on average, while Abbe numbers were about a quarter too high, and absorption near the edge was often only half the measured."}, "notes": ["Local fields would lower the index and the absorption most for light polarised perpendicular to its layers. In our tests on four layered semiconductors, that index less the one within the layers was 0.2 to 0.6 too high, so a large birefringence may be half the real one, and a small one many times too small or of the wrong sign.", "The onsets share the error of HSE06's gap. In our tests on 150 semiconductors to which it gave 1 to 4 eV, HSE06 missed the measured gap by 0.3 eV on average, and was up to about 1 eV too narrow in ionic ones.", "The remaining notes are on the crystal's structure and ground state.", "With spin–orbit coupling a gap in r²SCAN+rVV10 is usually too narrow, so it needn't be nearer the real one than the gap without."], "caution": "Some of these results are doubtful; see the notes after them.", "values": {"refractive_index_at_long_wavelengths": 3.0, "electronic_permittivity": 8.99, "refractive_index_at_589_nm": 3.75, "refractive_index_at_589_nm_by_polarisation": {"across c": 4.09, "along c": 2.97}, "birefringence_at_long_wavelengths": 0.533, "birefringence_at_589_nm": 1.113, "abbe_number": null, "onset_of_direct_absorption_at_1_per_μm_eV": 2.23, "onset_above_band_gap_eV": 1.2, "onset_of_direct_absorption_at_10_per_μm_eV": 2.38, "direct_absorption_at_589_nm_per_μm": 0, "efficiency_of_an_ideal_solar_cell_0.5_μm_thick_by_direct_absorption_percent": 6.5}, "measured": ["Measured on HfSe2 (CdI2 type, P-3m1): electronic permittivity 8.05 (in the basal plane, 298 K, infrared reflectance).", "Measured on HfSe2 (P-3m1): electronic permittivity 8.05 (in the basal plane, infrared reflectivity).", "Measured on HfSe2 (P-3m1): electronic permittivity 7.25 (in the basal plane, FTIR micro-reflectance).", "Measured on HfSe2 (P-3m1): refractive index 2.84.", "Measured on HfSe2 (P-3m1): refractive index 2.84 (at 589 nm, only one index listed)."], "structure": {"cell": {"a": 3.754, "c": 19.073}, "sites": [["Hf", "3a", 0, 0, 0], ["Se", "6c", 0, 0, 0.2517]], "relaxed_in": "r²SCAN+rVV10", "starting_structure": "a calculated one from the Alexandria database"}, "ground_state": {"method": "r²SCAN+rVV10", "program": "dft", "energy_above_hull_meV_per_atom": 9, "magnetic_order": "none"}, "notes_on_the_results": {"notes": ["Every transition is moved up by 0.49 eV, which makes the least direct gap 2.23 eV, as in HSE06. The band gap in HSE06 is 1.03 eV, and without phonons nothing is absorbed between the two.", "The transition across r²SCAN+rVV10's least direct gap, at Γ, is allowed: its Kane energy 2|p|²/m is 3.29 eV, as a mean over polarisations (4.9 across c and 0.12 along c). Several states lie at each end, and the Kane energy is summed over those at one end.", "Some polarisation reaches 1 per μm at 2.23 eV, and at 2.42 eV all of them do, a spread of 0.19 eV. By axis, it is first reached at 2.23 eV across c and 2.42 eV along c.", "Up to 9 eV, the mean ε₂, smoothed, has peaks of 24 at 2.9 eV, 10 at 6.1 eV and 9.2 at 7.2 eV.", "The mean index rises by 1.1532 from 656 to 486 nm, for an Abbe number of 2.4, which doesn't count, since the crystal absorbs at or near those wavelengths.", "Sunlight (AM1.5G) offers 46.5 mA/cm² above the band gap of 1.03 eV, of which a film 500 nm thick on a mirror, with no reflection at its front, absorbs 10.0 by direct transitions. With only the radiative loss of a perfect absorber with that gap, a film's efficiency would be 6.5%. With so indirect a gap a real film also absorbs with a phonon's help, as silicon does, and could be far more efficient.", "Spin–orbit coupling, which is left out, narrows the least direct gap by 0.26 eV, and may move the onsets by as much. The absorption at 589 nm could then be much stronger.", "The remaining notes are on the crystal's structure and ground state.", "The crystal lies 9 meV per atom above another structure of this formula, one from the Materials Project in space group P-3m1.", "At its size, the gap in r²SCAN+rVV10 is typically 20 to 40% too narrow, by our tests, and can be under half the real one."]}, "run_times": {"this_property": ["HSE06 single point with band energies (3 atoms, 196 k-points, bands at 5 k-points): 35 s on 16 vCPUs (Intel Xeon).", "r²SCAN+rVV10 single point with independent-particle optics, 2 runs (3 atoms, 500 k-points): 9 s (1 k-point for the optics, 12 empty bands) and 3.3 min (20 empty bands) on 4 vCPUs (AMD EPYC).", "Together these used 23 vCPU-minutes."]}}